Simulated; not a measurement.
{"formula": "Pt2Ag4Au3", "space_group": "P-1", "property": "Bader charges", "method": {"name": "r²SCAN, with Bader's analysis of the density", "program": "our DFT code", "known_error": "In our tests on over 100 crystals, our DFT code's and VASP's mean charges of an element differed by 0.01 e in the median, and by about 0.3 e at most, in perchlorates, where our DFT code's match a calculation with all the electrons."}, "notes": ["Sites are numbered by element in the order of the structure's list, and are given only where an element's atoms differ by 0.05 e or more.", "A Bader charge is not an oxidation state: in a salt it's usually smaller, and in an alloy it also counts how the atoms share the space.", "Our own script averages the atoms' charges, and gives any maximum of the density on a bond between two like atoms of a non-metal or metalloid to those atoms.", "Electrons between the atoms, as in an electride, count as an atom's unless the density has a maximum there.", "The values leave out spin–orbit coupling."], "values": {"mean_charges_e": {"Pt": -0.28, "Ag": 0.24, "Au": -0.14}, "charges_of_unlike_sites_e": {"Au1": -0.19, "Au2": -0.12}, "mean_basin_volumes_Å3": {"Pt": 18.3, "Ag": 15.2, "Au": 18.0}}, "structure": {"cell": {"a": 4.971, "b": 4.978, "c": 7.034, "alpha": 90.11, "beta": 88.93, "gamma": 60.28}, "sites": [["Pt", "2i", 0.3366, 0.6654, 0.6654], ["Ag", "2i", 0.0003, 0.3348, 0.6663], ["Ag", "2i", 0.3347, 0.3355, 0.0002], ["Au", "1a", 0, 0, 0], ["Au", "2i", 0.3316, 0.9976, 0.3335]], "relaxed_in": "r²SCAN", "starting_structure": "a calculated one from the Alexandria database"}, "ground_state": {"method": "r²SCAN", "program": "our DFT code", "energy_above_hull_meV_per_atom": 34, "magnetic_order": "none"}, "run_times": {"this_property": ["Our DFT code, r²SCAN single point with Bader charges (9 atoms, 600 k-points): 44 s on 16 vCPUs (Intel Xeon)."]}}